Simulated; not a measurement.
{"formula": "LiSc2TaN4", "space_group": "Fmm2", "property": "band gap", "method": {"name": "HSE06, without phonons or spin–orbit coupling, but for the values that name the coupling", "program": "dft", "known_error": "In our tests on 150 semiconductors to which it gave 1 to 4 eV, HSE06 missed the measured gap by 0.3 eV on average, and was up to about 1 eV too narrow in ionic ones."}, "notes": ["The change that spin–orbit coupling makes to the gap is from HSE06 made self-consistent with it.", "Coordinates of k are in the reciprocal axes of the conventional cell."], "structure": {"cell": {"a": 6.178, "b": 9.078, "c": 6.182}, "sites": [["Li", "4a", 0, 0, 0], ["Sc", "8b", 0.25, 0.25, 0.2491], ["Ta", "4a", 0, 0, 0.4734], ["N", "8c", 0, 0.2268, 0.5021], ["N", "8d", 0.243, 0, 0.2605]], "relaxed_in": "r²SCAN", "starting_structure": "a calculated one from the Alexandria database"}, "values": {"band_gap_eV": 1.39, "gap_type": "indirect", "valence_top_at": "zone-boundary point k = (1, 0, 0)", "conduction_bottom_at": "Γ", "least_direct_gap_eV": 1.81, "least_direct_gap_at": "Γ", "band_gap_with_spin_orbit_eV": 1.39, "least_direct_gap_with_spin_orbit_eV": 1.79}, "ground_state": {"method": "r²SCAN", "program": "dft", "energy_above_hull_meV_per_atom": 7, "band_gap_eV": 0.79, "band_gap_with_spin_orbit_eV": 0.79, "magnetic_order": "none"}, "run_times": {"this_property": ["HSE06 single point with band energies, 2 runs (8 atoms): 4 s (45 k-points, bands at 1 k-point) and 14 s (180 k-points, bands at 5 k-points) on 16 vCPUs.", "HSE06+SOC single point with band energies (8 atoms, 45 k-points, bands at 1 k-point): 40 s on 16 vCPUs (Intel Xeon).", "Together these used 15 vCPU-minutes."]}}